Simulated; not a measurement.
{"formula": "Ca3TeSe2", "space_group": "P-3m1", "property": "electronic permittivity and Born charges", "method": {"name": "HSE06 perturbation theory, with the ions held, on the structure from r²SCAN+rVV10", "program": "dft", "known_error": "In our tests of HSE06 on 19 crystals without moments, the electronic permittivity was typically 2% from the measured one, and at worst 35% too low."}, "notes": ["The indices and the reflectance, at normal incidence, hold well below the gap and above the vibrations, and the polarisability is by Clausius and Mossotti's relation. A single permittivity is a mean over directions, and the single index and the reflectance follow from the mean electronic permittivity. The principal indices are listed lowest first, and the birefringence is their spread.", "Tensors have x along a and y in the plane of a and b, and a Born tensor is that of the atom at its site's listed position, with a row for each direction of the field. An element's sites are numbered in the structure's order.", "The structure's stability wasn't tested in HSE06.", "The values leave out spin–orbit coupling.", "The remaining notes are on the crystal's structure and ground state.", "The gap in r²SCAN+rVV10 is typically 20 to 30% too narrow, by our tests.", "With spin–orbit coupling a gap in r²SCAN+rVV10 is usually too narrow, so it needn't be nearer the real one than the gap without."], "caution": "Some of these results are doubtful; see the notes after them.", "values": {"electronic_permittivity": 5.31, "refractive_index": 2.3, "principal_refractive_indices": [2.297, 2.309, 2.309], "birefringence": 0.011, "reflectance_below_the_gap": 0.156, "electronic_polarisability_Å3_per_formula_unit": 23.4, "electronic_permittivity_tensor": [[5.33, 0, 0], [0, 5.33, 0], [0, 0, 5.28]], "born_charges_e": [{"site": "Ca1", "mean": 2.38, "tensor": [[2.36, 0, 0], [0, 2.36, 0], [0, 0, 2.42]]}, {"site": "Ca2", "mean": 2.3}, {"site": "Te", "mean": -2.2, "tensor": [[-2.2, 0, 0], [0, -2.2, 0], [0, 0, -2.21]]}, {"site": "Se", "mean": -2.39, "tensor": [[-2.38, 0, 0], [0, -2.38, 0], [0, 0, -2.4]]}]}, "structure": {"cell": {"a": 4.276, "c": 10.509}, "sites": [["Ca", "1a", 0, 0, 0], ["Ca", "2d", "1/3", "2/3", 0.3185], ["Te", "1b", 0, 0, 0.5], ["Se", "2d", "1/3", "2/3", 0.8405]], "relaxed_in": "r²SCAN+rVV10", "starting_structure": "a calculated one from the Open Quantum Materials Database"}, "ground_state": {"method": "r²SCAN+rVV10", "program": "dft", "energy_above_hull_meV_per_atom": 18, "magnetic_order": "none"}, "notes_on_the_results": {"notes": ["Those differ slightly, which adds to the error of any difference between the runs, and can by itself fail a check.", "The field's k-mesh was a little too coarse. So HSE06's response is corrected by two thirds of the change that r²SCAN shows from that mesh to a converged one, since HSE06's electronic permittivity changed by about that share in our tests. Uncorrected, the mean electronic permittivity is 5.25."]}, "run_times": {"this_property": ["HSE06 single point (6 atoms, 36 k-points): 9 s on 16 vCPUs (AMD EPYC).", "HSE06 DFPT permittivity and Born charges with their ground state (6 atoms, 36 k-points): 3.4 min on 16 vCPUs (AMD EPYC).", "r²SCAN DFPT permittivity and Born charges with their ground state (6 atoms, 36 k-points): 31 s on 4 vCPUs (AMD EPYC).", "r²SCAN DFPT permittivity and Born charges with their ground state (6 atoms, 144 k-points, further k-points of its own for the field's response): 19 s on 16 vCPUs (AMD EPYC).", "Together these used 64 vCPU-minutes."]}}